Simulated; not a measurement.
{"formula": "NaTlCaF6", "space_group": "P4_2nm", "property": "relaxed structure and formation energy", "method": {"name": "r²SCAN", "program": "our DFT code", "known_error": "On oxides and halides in our tests, it missed measured formation enthalpies by 0.07 eV per atom and volumes by 1% on average. Its competing phases and elements may have used any of our builds. Put on one zero, their energies agreed within 0.13 meV per atom in nine of ten, but about one magnetic run in fifty ended in another state."}, "notes": ["A learned potential took the relaxation's first steps, and DFT finished it. No distortion of lower symmetry was looked for, except any that an order of spins or orbitals brings, so the crystal may be unstable against one.", "The values with spin–orbit coupling rest on a further run, with no atom moved. All the others leave it out. In our tests on six compounds, our DFT code and VASP differed by 0.01 eV per atom on average in the coupling's effect on the formation energy.", "The hull is built from a list of measured and predicted phases of these elements, in the same method. Most of those were relaxed by a learned potential and then loosely by DFT, which in a few left the potential's cell as it was.", "Without spin–orbit coupling, which lowers free atoms of Tl, Pb, Bi and Po, the cohesive energy is too high.", "A label such as F1 counts that element's sites, in the structure's order.", "The formation energy is relative to bcc Na, hcp Tl, fcc Ca and F₂ molecules.", "The gap of a halide in r²SCAN is typically 25 to 35% too narrow, by our tests."], "values": {"formation_energy_eV_per_atom": -2.963, "energy_above_hull_meV_per_atom": 40, "cohesive_energy_eV_per_atom": 4.13, "band_gap_eV": 4.4, "gap_is_direct": false, "least_direct_gap_eV": 4.47, "density_g_per_cm3": 4.55, "volume_Å3_per_atom": 15.47, "magnetic_order": "none", "formation_energy_with_spin_orbit_eV_per_atom": -2.949, "band_gap_with_spin_orbit_eV": 4.37, "least_direct_gap_with_spin_orbit_eV": 4.45, "dimensions_of_bonding": 3, "is_polar": true, "nearest_neighbours_Å": {"Tl–F": 2.17, "Ca–F": 2.24, "Na–F": 2.26}, "neighbours": {"Na": "6 F (2 at 2.26, 2 at 2.31 and 2 at 2.32 Å) [NaF₆ octahedron, angles 74 to 104°]", "Tl": "6 F (2 at 2.17 and 4 at 2.18 Å) [TlF₆ octahedron, angles 78 to 101°]", "Ca": "6 F (2 at 2.24, 2 at 2.26 and 2 at 2.28 Å) [CaF₆ octahedron, angles 74 to 103°]", "F1": "1 Tl at 2.18 Å, 1 Na at 2.26 Å and 1 Ca at 2.28 Å", "F2": "1 Tl at 2.18 Å, 1 Ca at 2.24 Å and 1 Na at 2.32 Å", "F3": "1 Tl at 2.17 Å, 1 Ca at 2.26 Å and 1 Na at 2.31 Å"}, "shortest_distances_of_other_pairs_Å": {"Na–Ca": 3.51, "Tl–Ca": 3.52, "Na–Tl": 3.53}, "lowest_mixture_of_other_formulas": [{"formula": "NaTlF4", "space_group": "P4/mmm", "share_of_atoms": 0.667, "formation_energy_eV_per_atom": -2.377, "structure_is_by_analogy": true}, {"formula": "CaF2", "space_group": "Fm-3m", "share_of_atoms": 0.333, "formation_energy_eV_per_atom": -4.245, "structure_is_from": "the Materials Project"}], "energy_above_that_mixture_meV_per_atom": 36}, "structure": {"cell": {"a": 5.136, "c": 10.554}, "sites": [["Na", "2a", 0, 0, 0], ["Tl", "2a", 0, 0, 0.3342], ["Ca", "2a", 0, 0, 0.6674], ["F", "4c", 0.1887, 0.1887, 0.4948], ["F", "4c", 0.192, 0.192, 0.1757], ["F", "4c", 0.2014, 0.2014, 0.83]], "relaxed_in": "r²SCAN", "before_relaxation": {"source": "a calculated one from the Alexandria database", "space_group": "P4_2nm", "cell": {"a": 5.221, "c": 10.682}, "sites": [["Na", "2a", 0, 0, 0], ["Tl", "2a", 0, 0, 0.3342], ["Ca", "2a", 0, 0, 0.668], ["F", "4c", 0.1872, 0.1872, 0.4954], ["F", "4c", 0.1928, 0.1928, 0.1766], ["F", "4c", 0.2023, 0.2023, 0.8291]]}}, "notes_on_the_results": {"notes": ["Through its 6 F, Na shares edges with 1 Tl and 1 Ca, and corners with 4 Tl and 4 Ca. Through its 6 F, Tl shares edges with 1 Na and 1 Ca, and corners with 4 Na and 4 Ca. Through its 6 F, Ca shares edges with 1 Na and 1 Tl, and corners with 4 Na and 4 Tl.", "The crystal lies 40 meV per atom above another structure of this formula, one built by analogy with a form of NaCaLaF₆, in space group P3. That structure has a formation energy of −3.003 eV per atom and 12.0 Å³ per atom, and is listed with 9 atoms in its primitive cell. On its own mesh of k-points, that structure's gap is 3.6 eV in r²SCAN.", "No moments survive from a start with parallel spins.", "The band gap is indirect, from R to Γ. The least direct gap lies at Γ."]}, "run_times": {"relaxation_and_ground_state": ["The learned potential PET-MAD, first guess at the structure, which DFT may not use (18 atoms): 12 s on 4 vCPUs (AMD EPYC).", "Our DFT code, r²SCAN single point, 3 runs (18 atoms): from 10 s (32 k-points) to 39 s (75 k-points, spin-polarised) on 4 vCPUs (Intel Xeon), summing to 77 s.", "Our DFT code, r²SCAN relaxation (18 atoms, 75 k-points, 4 steps): 13 s on 16 vCPUs (Intel Xeon).", "Our DFT code, r²SCAN single point with band energies (18 atoms, 75 k-points, bands at 44 k-points): 11 s on 16 vCPUs (Intel Xeon).", "Our DFT code, r²SCAN single point with band energies (18 atoms, 75 k-points, bands at 15 k-points): 24 s on 4 vCPUs (Intel Xeon).", "Our DFT code, r²SCAN+SOC single point with band energies (18 atoms, 32 k-points, bands at 11 k-points): 23 s on 16 vCPUs (Intel Xeon).", "Together these used 20 vCPU-minutes."]}}